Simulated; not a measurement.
{"formula": "Sr3Fe3N5", "space_group": "P-1", "property": "band gap and magnetic moments under pressure", "method": {"name": "r²SCAN, from cells of slightly less and more volume with the shape and atoms relaxed, at 0 K", "program": "dft", "known_error": "In our tests of r²SCAN on nine mostly stiff crystals without moments, the gap's dE/d ln V was on average 1.0 eV from the measured one and its dE/dP 7 meV per GPa, though a soft crystal's error per GPa can be many times that, and those tests say nothing of a magnet's slopes."}, "notes": ["The remaining notes are on the crystal's structure and ground state.", "r²SCAN can choose the wrong magnetic order, or give one to a crystal that really has none."], "caution": "Some of these results are doubtful; see the notes after them.", "values": {"gap_slope_with_pressure_meV_per_GPa": -10.4, "gap_slope_with_log_volume_eV": 1.05, "least_direct_gap_slope_with_log_volume_eV": 0.81, "log_moment_slope_with_log_volume": 0.55, "hydrostatic_bulk_modulus_GPa": 100}, "structure": {"cell": {"a": 5.724, "b": 7.235, "c": 8.735, "alpha": 108.83, "beta": 104.74, "gamma": 94.99}, "sites": [["Sr", "2i", 0.1593, 0.179, 0.2074], ["Sr", "2i", 0.1667, 0.3665, 0.8774], ["Sr", "2i", 0.3041, 0.9153, 0.6092], ["Fe", "2i", 0.1887, 0.4586, 0.575], ["Fe", "2i", 0.4077, 0.6237, 0.2972], ["Fe", "2i", 0.411, 0.8269, 0.9779], ["N", "2i", 0.1273, 0.5598, 0.3819], ["N", "2i", 0.2584, 0.0301, 0.9119], ["N", "2i", 0.3042, 0.2124, 0.521], ["N", "2i", 0.2997, 0.7251, 0.1246], ["N", "2i", 0.4342, 0.6136, 0.7778]], "relaxed_in": "r²SCAN", "starting_structure": "a calculated one from the Materials Project"}, "ground_state": {"method": "r²SCAN", "program": "dft", "energy_above_hull_meV_per_atom": 0, "band_gap_eV": 0.89, "magnetic_order": "antiferromagnetic"}, "notes_on_the_results": {"notes": ["With 2% less and more volume (steps of 0.02 in ln V), and the shape and atoms relaxed, in the same magnetic order, the pressure changes by +2.08 and −1.93 GPa, which is a bulk modulus of 100 GPa. Each 1% of volume changes a by 0.36%, b by 0.29% and c by 0.29%, and the angles too.", "The r²SCAN gap changes by −22 meV when squeezed and by +20 meV when stretched, so dE/d ln V is 1.05 eV and dE/dP is −10.4 meV per GPa.", "The least direct gap changes by −17 meV when squeezed and by +16 meV when stretched, so its dE/d ln V is 0.81 eV and its dE/dP is −8.1 meV per GPa.", "The integral of the spin density's size, which is 0.98 μB per atom, changes by −1.12% when squeezed and by +1.07% when stretched, so d ln m/d ln V is 0.55.", "A slope of under 1 eV in the volume is within the method's error, so even its sign is unsure.", "The remaining notes are on the crystal's structure and ground state.", "Without a U, the gap in r²SCAN of a compound with moments on an open d shell can be several times too narrow."]}, "run_times": {"this_property": ["r²SCAN relaxation in a fixed cell, 11 runs (22 atoms, 140 k-points, spin-polarised): from 66 s (1 step) to 3.4 min (3 steps) on 16 vCPUs, summing to 27 min.", "r²SCAN single point with band energies, 3 runs (22 atoms, 140 k-points, spin-polarised): from 81 s (bands at 71 k-points) to 95 s (bands at 79 k-points) on 16 vCPUs (AMD EPYC), summing to 4.3 min.", "Together these used 8.4 vCPU-hours."]}}